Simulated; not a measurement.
{"material": "ZnO with Mn on 25% of the cation sites, stress-free", "series": ["ZnO with 12 X on cation sites, in a cell of 48 formula units, stress-free: the element X changes", "ZnO with n Mn on cation sites, in a cell of 48 formula units, stress-free: the number n changes"], "method": "Plane-wave PAW DFT in our DFT code, with static nuclei, in a neutral periodic cell of 48 formula units, Zn36Mn12O48. Structures were searched with the learned potential PET-MAD, which also proposed the steps, and relaxed on r²SCAN+rVV10's forces at the k-point (¼, ¼, ¼). Values in r²SCAN, PBEsol and LDA are each relaxed again in that functional, on its own lattice, and HSE06's are single points on the r²SCAN+rVV10 structures. Energies, gaps and charges are taken on four k-points that include Γ, after a search for lower electronic states, which also tries spin in the main method, and in the others if the gap is narrow. A gap is between the last filled and the first empty level there, a defect's included. The smooth cutoff is centred at 570 eV, or 510 eV in HSE06. The cell's size and c/a are free, and it keeps its hexagonal or cubic shape. The cations are in one fixed quasi-random arrangement. The moments of Mn start high and parallel, and there is no Hubbard U. The search for lower states seldom changes that order, though opposed moments can lie lower, and by unlike amounts in different structures. Coordinations are Hoppe's effective ones, with their weighted bond lengths. The layered structure is the wurtzite's own cell, relaxed with each column's mean buckling held at zero, so it needn't be a minimum. Rock salt and zinc blende have a quasi-random arrangement of their own. Two cells' levels are lined up by the mean electrostatic potential at their O atoms. There is no vibrational, surface or interface energy.", "known_errors": ["The checks against measurements give mean differences, for r²SCAN+rVV10 unless another method is named. Our marks were set beforehand. A value's is in brackets, and changes between compositions or stresses have to be within 50% of their size, with 80% going the right way.", "The lattice constant a, against AlScN and GaScN films: 0.8% off on 13 values (mark 1%); the changes are 31% off; 9 of 9 go the right way. This met our marks.", "The ratio c/a, against AlScN, AlBN, GaScN and ZnMgO films: 0.9% off on 20 values (mark 1.5%); the changes are 33% off; 12 of 12 go the right way. This met our marks.", "The HSE06 gap, against AlScN, AlBN, AlYN and ZnMgO films: 12% off on 13 values (mark 10%); the changes are 39% off; 7 of 8 go the right way. This missed our marks.", "The dopant's share past which rock salt is lower than wurtzite, against where it first appears in films: 33% off on 4 values (mark 25%). This missed our marks. It's 49% against 35 to 40% in AlScN, 37% against 58% in ZnMgO, and 19% against 30% in AlCrN.", "Other dopants weren't checked, nor the effects of vacancies or strain.", "VASP's r²SCAN+rVV10 differs by 1% on 7 energies (of 339 meV per formula unit on average).", "In undoped crystals, on 33 energies (of 350 meV per formula unit on average), the differences from the RPA are 3% for r²SCAN+rVV10, 5% for r²SCAN, 9% for PBEsol, 6% for LDA and 4% for HSE06.", "A doped cell's stress-free phases are searched twice, the second time harder. So a lower form may remain.", "Another quasi-random arrangement of the dopants changed 36 energies between phases by 5% on average, and 27 meV per formula unit at most."], "doubts": ["Some of these results are doubtful; see the notes after them."], "energy_over_the_wurtzite_phase_meV_per_formula_unit": {"layered hexagonal (held flat)": {"r²SCAN+rVV10": 79.8, "r²SCAN": 91.6, "PBEsol": 98.4, "LDA": 99.3, "HSE06": 102.8, "methods_agree_on_the_sign": "yes"}, "rock salt": {"r²SCAN+rVV10": 99.2, "r²SCAN": 151.8, "PBEsol": 176.1, "LDA": 168.2, "HSE06": 200.2, "methods_agree_on_the_sign": "yes"}, "zinc blende": {"r²SCAN+rVV10": 16.2, "r²SCAN": 16.9, "PBEsol": 10.0, "LDA": 8.3, "HSE06": 23.9, "methods_agree_on_the_sign": "yes"}}, "lowest_of_these": {"r²SCAN+rVV10": "wurtzite", "r²SCAN": "wurtzite", "PBEsol": "wurtzite", "LDA": "wurtzite", "HSE06": "wurtzite"}, "changes": {"from": "ZnO, stress-free", "the layered hexagonal (held flat) phase's energy over the wurtzite phase's, in meV per formula unit": {"r²SCAN+rVV10": -27.8, "r²SCAN": -27.2, "PBEsol": -23.3, "LDA": -25.1, "HSE06": -28.4, "methods_agree_on_the_sign": "yes"}, "the rock salt phase's energy over the wurtzite phase's, in meV per formula unit": {"r²SCAN+rVV10": -52.5, "r²SCAN": -54.1, "PBEsol": -48.1, "LDA": -48.5, "HSE06": -63.2, "methods_agree_on_the_sign": "yes"}, "the zinc blende phase's energy over the wurtzite phase's, in meV per formula unit": {"r²SCAN+rVV10": -1.2, "r²SCAN": -1.1, "PBEsol": -4.0, "LDA": -4.9, "HSE06": 1.0, "methods_agree_on_the_sign": "too close to tell"}, "the wurtzite phase's gap, in eV": {"r²SCAN+rVV10": -1.19, "r²SCAN": -1.24, "PBEsol": -0.72, "LDA": -0.81, "HSE06": -1.39, "methods_agree_on_the_sign": "yes"}, "the wurtzite phase's last filled and first empty levels, in eV": {"HSE06": [1.28, -0.1]}}, "phases": {"wurtzite": {"search": "PET-MAD relaxed 51 starts, of which 51 kept this phase, and r²SCAN+rVV10 refined 2.", "r²SCAN+rVV10": {"a_A": 3.261, "c_A": 5.238, "c_over_a": 1.607, "mean_u": 0.3804, "least_and_most_buckling_of_a_column_A": [0.56, 0.65], "volume_per_cation_site_A3": 24.12, "by_element": {"Zn": {"coordination": 4.0, "bond_A": 1.97, "bader_charge_e": 1.28}, "Mn": {"coordination": 4.0, "bond_A": 2.037, "bader_charge_e": 1.43}, "O": {"coordination": 4.0, "bond_A": 1.985, "bader_charge_e": -1.32}}, "moment_muB": 60.0}, "r²SCAN": {"a_A": 3.271, "c_A": 5.255}, "PBEsol": {"a_A": 3.255, "c_A": 5.258}, "LDA": {"a_A": 3.212, "c_A": 5.198}, "gap_eV": {"r²SCAN+rVV10": 0.02, "r²SCAN": 0.02, "PBEsol": 0.0, "LDA": 0.0, "HSE06": 1.18}}, "layered hexagonal (held flat)": {"r²SCAN+rVV10": {"a_A": 3.46, "c_A": 4.447, "c_over_a": 1.285, "mean_u": 0.5, "least_and_most_buckling_of_a_column_A": [0.0, 0.0], "volume_per_cation_site_A3": 23.05, "by_element": {"Zn": {"coordination": 4.4, "bond_A": 2.032, "bader_charge_e": 1.3}, "Mn": {"coordination": 4.8, "bond_A": 2.102, "bader_charge_e": 1.46}, "O": {"coordination": 4.5, "bond_A": 2.049, "bader_charge_e": -1.34}}, "moment_muB": 59.5}, "r²SCAN": {"a_A": 3.467, "c_A": 4.473}, "PBEsol": {"a_A": 3.454, "c_A": 4.473}, "LDA": {"a_A": 3.42, "c_A": 4.391}, "gap_eV": {"r²SCAN+rVV10": 0.0, "r²SCAN": 0.0, "PBEsol": 0.0, "LDA": 0.0, "HSE06": 0.89}, "last_filled_and_first_empty_levels'_shifts_from_the_wurtzite_phase_eV": {"HSE06": [0.38, 0.09]}}, "rock salt": {"search": "PET-MAD relaxed 51 starts, of which 51 kept this phase, and r²SCAN+rVV10 refined 2.", "r²SCAN+rVV10": {"a_A": 4.297, "volume_per_cation_site_A3": 19.84, "by_element": {"Zn": {"coordination": 6.0, "bond_A": 2.136, "bader_charge_e": 1.32}, "Mn": {"coordination": 6.0, "bond_A": 2.181, "bader_charge_e": 1.48}, "O": {"coordination": 6.0, "bond_A": 2.147, "bader_charge_e": -1.36}}, "moment_muB": 60.0}, "r²SCAN": {"a_A": 4.311}, "PBEsol": {"a_A": 4.303}, "LDA": {"a_A": 4.25}, "gap_eV": {"r²SCAN+rVV10": 0.0, "r²SCAN": 0.0, "PBEsol": 0.0, "LDA": 0.0, "HSE06": 1.02}, "last_filled_and_first_empty_levels'_shifts_from_the_wurtzite_phase_eV": {"HSE06": [0.54, 0.37]}}, "zinc blende": {"search": "PET-MAD relaxed 51 starts, of which 51 kept this phase, and r²SCAN+rVV10 refined 2.", "r²SCAN+rVV10": {"a_A": 4.584, "volume_per_cation_site_A3": 24.07, "by_element": {"Zn": {"coordination": 4.0, "bond_A": 1.969, "bader_charge_e": 1.27}, "Mn": {"coordination": 4.0, "bond_A": 2.033, "bader_charge_e": 1.43}, "O": {"coordination": 4.0, "bond_A": 1.983, "bader_charge_e": -1.31}}, "moment_muB": 60.0}, "r²SCAN": {"a_A": 4.598}, "PBEsol": {"a_A": 4.583}, "LDA": {"a_A": 4.525}, "gap_eV": {"r²SCAN+rVV10": 0.03, "r²SCAN": 0.03, "PBEsol": 0.0, "LDA": 0.0, "HSE06": 1.1}, "last_filled_and_first_empty_levels'_shifts_from_the_wurtzite_phase_eV": {"HSE06": [-0.04, -0.12]}}}, "r²SCAN+rVV10_structure_of_the_wurtzite_phase": {"cell_A": [[9.782, 0.0, 0.0], [0.0, 11.295, 0.0], [0.0, 0.0, 10.477]], "fractional_positions": {"Zn": "0.9990 0.0025 0.9995; 0.1639 0.2510 0.0014; 0.9997 0.1655 0.2500; 0.1648 0.4152 0.2480; 0.9971 0.0011 0.5001; 0.1616 0.2511 0.4994; 0.9980 0.1675 0.7506; 0.1638 0.4166 0.7524; 0.9989 0.4986 0.9986; 0.9999 0.6671 0.2518; 0.1631 0.9183 0.2517; 0.9982 0.4997 0.5020; 0.1624 0.7506 0.5002; 0.9966 0.6657 0.7473; 0.1626 0.9178 0.7482; 0.3310 0.1693 0.2536; 0.5020 0.4148 0.2514; 0.5034 0.2492 0.4977; 0.3323 0.4986 0.0025; 0.5011 0.7488 0.9980; 0.5015 0.9186 0.2520; 0.5030 0.7502 0.5019; 0.5025 0.9164 0.7486; 0.8338 0.2497 0.9987; 0.6687 0.1645 0.2538; 0.6697 0.9988 0.5007; 0.8339 0.2495 0.5020; 0.6697 0.1652 0.7477; 0.8356 0.4162 0.7509; 0.6682 0.5019 0.9987; 0.8345 0.7499 0.9986; 0.8360 0.9175 0.2509; 0.6703 0.5007 0.5022; 0.8339 0.7503 0.5003; 0.6709 0.6689 0.7507; 0.8359 0.9168 0.7480", "Mn": "0.1599 0.7489 0.9983; 0.3314 0.9987 0.0042; 0.5019 0.2518 0.0042; 0.3329 0.9988 0.4959; 0.3304 0.1666 0.7467; 0.5044 0.4172 0.7483; 0.3330 0.6671 0.2492; 0.3313 0.4973 0.4958; 0.3324 0.6692 0.7488; 0.6704 0.9974 0.9999; 0.8357 0.4142 0.2496; 0.6689 0.6688 0.2492", "O": "0.9998 0.0012 0.1884; 0.1650 0.2491 0.1905; 0.9980 0.1660 0.4387; 0.1587 0.4149 0.4362; 0.9989 0.0031 0.6884; 0.1596 0.2530 0.6878; 0.9997 0.1679 0.9394; 0.1660 0.4167 0.9415; 0.0041 0.5034 0.1871; 0.1617 0.7539 0.1930; 0.9982 0.6649 0.4404; 0.1591 0.9153 0.4397; 0.0000 0.4999 0.6903; 0.1593 0.7525 0.6890; 0.9930 0.6613 0.9353; 0.1608 0.9193 0.9361; 0.3324 0.0016 0.1997; 0.5013 0.2472 0.1989; 0.3316 0.1730 0.4426; 0.5072 0.4157 0.4405; 0.3331 0.9936 0.6916; 0.5052 0.2464 0.6863; 0.3290 0.1702 0.9422; 0.5004 0.4223 0.9428; 0.3340 0.4943 0.1923; 0.5002 0.7565 0.1861; 0.3330 0.6724 0.4454; 0.5066 0.9145 0.4401; 0.3281 0.4968 0.6909; 0.5063 0.7510 0.6899; 0.3350 0.6643 0.9451; 0.4996 0.9131 0.9367; 0.6684 0.9995 0.1944; 0.8330 0.2438 0.1873; 0.6694 0.1649 0.4421; 0.8336 0.4152 0.4440; 0.6688 0.9991 0.6899; 0.8337 0.2510 0.6904; 0.6705 0.1679 0.9359; 0.8327 0.4157 0.9404; 0.6637 0.4981 0.1870; 0.8396 0.7536 0.1871; 0.6679 0.6661 0.4435; 0.8341 0.9155 0.4395; 0.6747 0.5041 0.6903; 0.8343 0.7520 0.6883; 0.6683 0.6676 0.9400; 0.8403 0.9136 0.9362"}}, "notes_on_the_results": {"doubts": ["In the wurtzite phase our DFT code warned of lower_energy_magnetic_state.", "In r²SCAN+rVV10 the wurtzite phase has almost no gap, for which these k-points are few.", "In r²SCAN+rVV10 the layered phase has almost no gap, for which these k-points are few.", "In the r²SCAN+rVV10 relaxation's own k-point and electronic state, the layered phase lies at 82.7 meV per formula unit, and not 79.8.", "In r²SCAN+rVV10 the rock salt phase has almost no gap, for which these k-points are few.", "In the zinc blende phase our DFT code warned of lower_energy_magnetic_state.", "In r²SCAN+rVV10 the zinc blende phase has almost no gap, for which these k-points are few."]}, "run_times": ["one phase's search with PET-MAD, and its r²SCAN+rVV10 relaxations in our DFT code, 6 runs (96 atoms): 172 to 623 s each on 8 vCPUs (AMD EPYC 9755, Intel Xeon).", "one route's r²SCAN+rVV10 relaxations and elastic bands in our DFT code, with starts and steps from PET-MAD (96 atoms): 1,506 s on 8 vCPUs (AMD EPYC 9755).", "r²SCAN+rVV10 single points in our DFT code, with a search for lower electronic states and Bader charges (96 atoms): 1,881 s on 8 vCPUs (AMD EPYC 9755).", "the phases, bands and saddle relaxed again in r²SCAN, in our DFT code, with steps from PET-MAD (96 atoms): 780 s on 8 vCPUs (AMD EPYC 9755).", "r²SCAN single points in our DFT code, with a search for lower electronic states (96 atoms): 1,662 s on 8 vCPUs (AMD EPYC 9755).", "the phases, bands and saddle relaxed again in PBEsol, in our DFT code, with steps from PET-MAD (96 atoms): 1,193 s on 8 vCPUs (AMD EPYC 9755).", "PBEsol single points in our DFT code, with a search for lower electronic states (96 atoms): 1,001 s on 8 vCPUs (AMD EPYC 9755).", "the phases, bands and saddle relaxed again in LDA, in our DFT code, with steps from PET-MAD (96 atoms): 1,890 s on 8 vCPUs (AMD EPYC 9755).", "LDA single points in our DFT code, with a search for lower electronic states (96 atoms): 1,074 s on 8 vCPUs (AMD EPYC 9755).", "HSE06 single points in our DFT code, with a search for lower electronic states (96 atoms): 110 s on one H100."]}